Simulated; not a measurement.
{"formula": "BaIn2GaSn", "space_group": "Imm2", "property": "plasma frequency and Fermi velocity", "method": {"name": "r²SCAN", "program": "The DFT code and BoltzTraP2 26.3.1", "known_error": "In our tests on 28 metals, its plasma frequencies missed the measured ones by 13% in the median and were mostly too high, most of all in the magnets Fe and FeSn, at 1.7 and 2.6 times the measured."}, "notes": ["BoltzTraP2 interpolated the bands from 258 irreducible k-points. The sums over the Fermi surface are at 300 K, without spin–orbit coupling. The plasma frequency is Drude's, unscreened. All electrons are taken to have one mean free path λ, which isn't calculated. Correlations that make electrons heavier are left out.", "The remaining notes are on the crystal's structure and ground state.", "r²SCAN puts grey tin, the reference for Sn, about 0.1 eV per atom too far below white tin, the metal (against the real difference in Mehl et al., arXiv:2010.07168). So a metal's formation energy can be about 0.1 eV too high for each Sn atom, as our fit to measured intermetallics also finds, with a wide scatter. That changes its energy above the hull only where elemental Sn is a competing phase."], "values": {"plasma_frequency_eV": 4.6, "rms_fermi_velocity_1e5_m_per_s": 9.48, "resistivity_times_mean_free_path_1e-16_ohm_m2": 23.6, "lowest_plasma_frequency_eV": 1.86, "highest_plasma_frequency_eV": 6.27, "resistivity_times_mean_free_path_along_best_axis_1e-16_ohm_m2": 13.3, "resistivity_times_mean_free_path_along_worst_axis_1e-16_ohm_m2": 102}, "structure": {"cell": {"a": 5.239, "b": 4.924, "c": 11.331}, "sites": [["Ba", "2a", 0, 0, 0], ["In", "2a", 0, 0, 0.3608], ["In", "2b", 0, 0.5, 0.7514], ["Ga", "2b", 0, 0.5, 0.2357], ["Sn", "2a", 0, 0, 0.6137]], "relaxed_in": "r²SCAN", "starting_structure": "a calculated one from the Alexandria database"}, "ground_state": {"method": "r²SCAN", "program": "dft", "energy_above_hull_meV_per_atom": 35, "magnetic_order": "none"}, "notes_on_the_results": {"notes": ["The plasma frequency is 6.27 eV along a, 4.55 along b and 1.86 along c, with a root mean square of 4.60. On their own k-mesh, these sums have 0.26 states per eV and atom at the Fermi level.", "The resistivity times λ is 13.3 × 10⁻¹⁶ Ω m² along a, 23.9 along b and 102 along c, with a harmonic mean of 23.6."]}, "run_times": {"this_property": ["r²SCAN single point with band energies, 2 runs (5 atoms, 320 k-points): 25 s (bands at 93 k-points) and 45 s (bands at 258 k-points) on 4 vCPUs (AMD EPYC).", "r²SCAN single point with band energies (5 atoms, 320 k-points, bands at 320 k-points): 19 s on 16 vCPUs (AMD EPYC).", "BoltzTraP2, band interpolation and Boltzmann transport, 2 runs (5 atoms, 5 bands): 8 s (93 irreducible k-points) and 8 s (258 irreducible k-points) on 4 vCPUs (AMD EPYC).", "Together these used 11 vCPU-minutes."]}}